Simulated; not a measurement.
{"formula": "Cu2AgGa", "space_group": "Pmmn", "property": "orbital make-up of the electronic states", "method": {"name": "r²SCAN, with Löwdin's projections of the states", "program": "our DFT code", "known_error": "In our tests on 61 crystals, our DFT code and VASP agreed within 0.05 eV on a centre and 1 point on a share nine times in ten, but another choice of orbitals often changes a share by 10 to 60% of itself, and typically moves a centre by 0.1 eV, or by 0.3 for an early metal's d and 0.7 for a metal's p."}, "notes": ["Our DFT code projects the states on free atoms' orbitals, made orthogonal by Löwdin's method, and our own script averages over energy, so counts and shares are approximate.", "A shell's centre is the mean energy of the middle 80% of its filled states, over all its element's atoms, and its marks are the means around their 10% and 90% points. Its count includes its share of the bonds, so a formally empty shell has one too.", "Energies are from the Fermi level, and states are counted down to −12 eV, or −17 for Ga 4s and Ga 4p. A shell may have gaps between its marks, so its centre is a mean and needn't be a level. Weight in a distant band can pull a mark far out, and the centre too.", "Densities of states are of both spins, and are converged to about 5%, except beside narrow peaks and in dips. Those at the Fermi level are averaged over about 0.1 eV, so beside a steep edge they take in its tail.", "The rest of the states lies in shells that aren't named, such as most elements' outer s, or in no orbital, as between the atoms. Most metals' empty p shells aren't projected on, so their neighbours' counts and shares take in part of that weight."], "values": {"filled_shells": {"Cu 3d": {"electrons_per_atom": 9.8, "centre_eV": -3.09, "lower_mark_eV": -4.5, "upper_mark_eV": -2.2}, "Ag 4d": {"electrons_per_atom": 9.8, "centre_eV": -5.48, "lower_mark_eV": -6.4, "upper_mark_eV": -3.4}, "Ga 4s": {"electrons_per_atom": 1.4, "centre_eV": -6.96, "lower_mark_eV": -9.4, "upper_mark_eV": -1.4}, "Ga 4p": {"electrons_per_atom": 2.8, "centre_eV": -3.68, "lower_mark_eV": -6.9, "upper_mark_eV": -0.6}}, "states_at_the_fermi_level_per_eV_per_atom": 0.3, "mean_states_per_eV_per_atom_in_ranges_from_the_fermi_level": {"−1.5 to 0 eV": 0.33, "−0.3 to 0 eV": 0.32, "0 to 0.3 eV": 0.29, "0 to 1.5 eV": 0.24}, "shares_at_the_fermi_level_percent": {"Ga 4p": 41, "Cu 3d": 17, "Ga 4s": 8, "Ag 4d": 6, "the rest": 28}, "states_at_the_fermi_level_per_eV_per_atom_of_its_element": {"Cu 3d": 0.11, "Ag 4d": 0.068, "Ga 4s": 0.096, "Ga 4p": 0.49}}, "structure": {"origin_choice": 2, "cell": {"a": 4.248, "b": 5.427, "c": 4.794}, "sites": [["Cu", "4e", 0.25, 0.0084, 0.1533], ["Ag", "2a", 0.25, 0.25, 0.6494], ["Ga", "2b", 0.25, 0.75, 0.7099]], "relaxed_in": "r²SCAN", "starting_structure": "a calculated one from the Open Quantum Materials Database"}, "ground_state": {"method": "r²SCAN", "program": "our DFT code", "energy_above_hull_meV_per_atom": 85, "magnetic_order": "none"}, "notes_on_the_results": {"notes": ["Within 1.5 eV of the Fermi level the density of states, per eV and atom and averaged over about 0.1 eV, is highest (0.38) at −1.20 eV. Within 1.5 eV of the Fermi level it is lowest (0.19) at the upper end of that range."]}, "run_times": {"this_property": ["Our DFT code, r²SCAN single point with density of states (8 atoms, 504 k-points, 2,688-point k-mesh for the density of states): 23 s on 16 vCPUs (AMD EPYC)."]}}